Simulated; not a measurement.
{"formula": "La2Pd3InGe4", "space_group": "P-4m2", "property": "optical response and colour of a metal", "method": {"name": "r²SCAN", "program": "dft", "known_error": "In our tests on 21 metals, its reflectance near 633 nm missed the measured one by 4 percentage points in the median, but by 19 to 28 in copper, TiN and AuAl₂, and in an earlier test by 38 in VN."}, "notes": ["The spectrum is that of independent particles, without local fields or spin–orbit coupling. The free electrons' damping isn't calculated, but taken as 0.1 eV. The transitions between bands are smeared by 0.1 eV, and their lifetimes, which would smooth peaks and dips, are left out.", "A reflectance is a flat surface's at normal incidence, and the colour is that of its mirror reflection in daylight. They and ε are means over polarisations. The film is free-standing and has that mean ε, and the sunlight is AM1.5G. The sphere is far smaller than the wavelength, and a value for a range is a mean over photon energy. The dip is the lowest clear local minimum from 390 to 750 nm, and its place is only rough.", "r²SCAN misplaces the f levels of La, so the transitions from or to them are unreliable.", "The lowest plasmon is taken as the first energy at which ε₁ rises through zero with an ε₂ under 2, or under 5 if that zero is sharp. The strongest peak of energy loss can lie far higher. Over 8 eV ε₁ often grazes zero, so the plasmon can be many eV wide, and another zero could have counted. Its energy hasn't been tested against measurement."], "structure": {"cell": {"a": 4.358, "c": 10.717}, "sites": [["La", "2g", 0, 0.5, 0.2643], ["Pd", "1a", 0, 0, 0], ["Pd", "2g", 0, 0.5, 0.6193], ["In", "1b", 0.5, 0.5, 0], ["Ge", "1c", 0.5, 0.5, 0.5], ["Ge", "1d", 0, 0, 0.5], ["Ge", "2g", 0, 0.5, 0.8493]], "relaxed_in": "r²SCAN", "starting_structure": "a calculated one from the Alexandria database"}, "values": {"unscreened_plasma_energy_of_free_electrons_eV": 4.19, "least_unscreened_plasma_energy_over_polarisations_eV": 2.44, "polarisation_of_plasmon_and_onset": "across c", "lowest_plasmon_eV": 13.44, "interband_onset_eV": null, "reflectance_percent": {"450 nm": 49, "550 nm": 52, "633 nm": 48, "650 nm": 47}, "permittivity_at_633_nm": {"ε1": 5.0, "ε2": 17}, "dip_in_reflectance": {"wavelength_nm": 660, "reflectance_percent": 47}, "interband_ε2": {"0.5 eV": 65, "0.75 eV": 27, "1 eV": 21, "1.25 eV": 18, "1.5 eV": 17, "2 eV": 18, "3 eV": 13, "5 eV": 8.0}, "colour_CIELAB": {"L*": 77, "a*": -4, "b*": 2, "C*": 4}, "sunlight_absorbed_by_an_opaque_piece_percent": 45, "daylight_through_a_10_nm_film_percent": 24, "width_of_hyperbolic_range_eV": 0.0, "absorption_of_a_small_sphere_in_water_um2_per_um3": {"400 to 700 nm": 16, "700 to 1350 nm": 7.4}, "mean_interband_ε2_from_800_to_2500_nm": 25}, "ground_state": {"method": "r²SCAN", "program": "dft", "energy_above_hull_meV_per_atom": 20, "magnetic_order": "none"}, "notes_on_the_results": {"notes": ["The free electrons' plasma energy is 4.19 eV (4.8 across c and 2.4 along c). The plasmon is given for light polarised across c, where the crystal conducts best. That polarisation's ε₁ first rises through zero at 1.47 eV, but with an ε₂ of 16 that is too damped to count as a plasmon. The lowest zero that is sharp, or has little loss, is the plasmon at 13.44 eV.", "For light polarised across c, the ε₂ of the transitions between bands is already over 1 at 0.3 eV, the lowest energy that is looked at, so no onset is given. A clear window, in which it stays under 1 just above the plasmon, is looked for only where the plasmon lies under 5 eV.", "At 633 nm, depending on the polarisation, it reflects 46% across c and 51% along c, a contrast of 5 points.", "The absorption of a small sphere of it in water has no strong, clear peak between 0.5 and 5 eV, but rises to 56 μm² per μm³ by 5 eV. The sphere's plasmon needs ε₁ near −3.5 and a small ε₂.", "From 2.30 eV to 3.17 eV, ε₁ is negative for one polarisation and positive for another, and that is the widest of several such stretches. But to count as hyperbolic it has to be larger in size than ε₂ in both, and no such range is 0.05 eV wide. Within that stretch it comes nearest at 2.92 eV, where ε is −2.4 + 13i across c and 2.9 + 15i along c."]}, "run_times": {"this_property": ["r²SCAN single point with independent-particle optics (10 atoms, 294 k-points, 147-point k-mesh for the optics, 172 bands, k·p interpolation between the k-points): 1.7 min on 4 vCPUs (AMD EPYC)."]}}